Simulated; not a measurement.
{"formula": "Co2Ti3Nb(PO4)6", "space_group": "R3", "property": "relaxed structure and formation energy", "method": {"name": "r²SCAN+U (U = 2.3 eV on Co and 1.4 eV on Ti)", "program": "dft", "known_error": "On oxides and halides with a U in our tests, it missed measured formation enthalpies by 0.03 eV per atom and volumes by 1% on average. Its competing phases and elements may have used any of our builds. Put on one zero, their energies agreed within 0.13 meV per atom in nine of ten, but about one magnetic run in fifty ended in another state."}, "notes": ["The hull is built from a list of measured and predicted phases of these elements, in the same method. Most of those were relaxed by a learned potential and then loosely by DFT, which in a few left the potential's cell as it was.", "The energies of the metals with a U, and of O₂, F₂ and Cl₂, each have a shift that is fitted to measured formation enthalpies.", "A label such as Co1 counts that element's sites, in the structure's order.", "Its gap is called direct or indirect in the zone of the magnetic cell, which is twice as large as the crystal's primitive cell and folds its bands.", "In our tests on oxides, the gap in r²SCAN with a U missed measured ones by 0.5 eV on average, and was about as often too wide as too narrow.", "r²SCAN+U can choose the wrong magnetic order, or give one to a crystal that really has none."], "caution": "Some of these results are doubtful; see the notes after them.", "structure": {"cell": {"a": 8.703, "c": 20.484}, "sites": [["Co", "3a", 0, 0, -0.0095], ["Co", "3a", 0, 0, 0.4941], ["Ti", "3a", 0, 0, 0.136], ["Ti", "3a", 0, 0, 0.3557], ["Ti", "3a", 0, 0, 0.6352], ["Nb", "3a", 0, 0, 0.8556], ["P", "9b", 0.0032, 0.2968, 0.7435], ["P", "9b", 0.007, 0.7155, 0.2449], ["O", "9b", -0.0091, 0.8104, 0.1846], ["O", "9b", 0.0132, 0.1957, 0.8043], ["O", "9b", 0.0063, 0.8075, 0.3069], ["O", "9b", 0.0213, 0.191, 0.4207], ["O", "9b", 0.0146, 0.8242, 0.9159], ["O", "9b", 0.1342, 0.4688, 0.3491], ["O", "9b", 0.167, 0.4848, 0.7396], ["O", "9b", 0.171, 0.6961, 0.235]], "relaxed_in": "r²SCAN+U (U = 2.3 eV on Co and 1.4 eV on Ti)", "before_relaxation": {"source": "a calculated one from the Materials Project", "space_group": "R3", "cell": {"a": 8.761, "c": 20.842}, "sites": [["Co", "3a", 0, 0, 0], ["Co", "3a", 0, 0, 0.4931], ["Ti", "3a", 0, 0, 0.1351], ["Ti", "3a", 0, 0, 0.3547], ["Ti", "3a", 0, 0, 0.6366], ["Nb", "3a", 0, 0, 0.8546], ["P", "9b", 0.0001, 0.2938, 0.7435], ["P", "9b", 0.0057, 0.7152, 0.245], ["O", "9b", 0.0004, 0.8113, 0.184], ["O", "9b", 0.0024, 0.197, 0.8053], ["O", "9b", 0.0058, 0.8148, 0.3055], ["O", "9b", 0.0197, 0.1874, 0.416], ["O", "9b", 0.0217, 0.8283, 0.9175], ["O", "9b", 0.144, 0.4764, 0.3511], ["O", "9b", 0.1665, 0.4794, 0.7391], ["O", "9b", 0.1697, 0.6917, 0.2397]]}}, "values": {"formation_energy_eV_per_atom": -2.609, "energy_above_hull_meV_per_atom": 42, "band_gap_eV": 0.79, "gap_is_direct": false, "least_direct_gap_eV": 0.81, "density_g_per_cm3": 3.43, "volume_Å3_per_atom": 12.44, "magnetic_order": "antiferromagnetic", "kind_of_order_is_decided_in_this_method": false, "net_moment_μB_per_formula_unit": 0.0, "dimensions_of_bonding": 3, "is_polar": true, "nearest_neighbours_Å": {"P–O": 1.5, "Ti–O": 1.89, "Nb–O": 1.96, "Co–O": 2.18}, "neighbours": {"Co1": "6 O (3 at 2.21 and 3 at 2.27 Å)", "Co2": "6 O at 2.18 Å [CoO₆ octahedron, angles 77 to 104°]", "Ti1": "6 O (3 at 1.89 and 3 at 2.00 Å) [TiO₆ octahedron, angles 83 to 95°]", "Ti2 and Ti3": "6 O at 1.97 to 2.07 Å [TiO₆ octahedron, angles 81 to 98°]", "Nb": "6 O (3 at 1.96 and 3 at 2.02 Å) [NbO₆ octahedron, angles 86 to 94°]", "P1 and P2": "4 O at 1.50 to 1.57 Å", "O1, O3 and O6": "1 P at 1.50 to 1.53 Å and 1 Ti at 1.89 to 1.98 Å (P–O–Ti 153 to 157°)", "O2": "1 P at 1.55 Å and 1 Nb at 1.96 Å (P–O–Nb 158°)", "O4, O7 and O8": "1 P at 1.53 to 1.54 Å, 1 Ti at 2.00 to 2.07 Å and 1 Co at 2.18 to 2.27 Å", "O5": "1 P at 1.57 Å, 1 Nb at 2.02 Å and 1 Co at 2.21 Å"}, "shortest_distances_of_other_pairs_Å": {"Co–Nb": 2.76, "Co–Ti": 2.84}, "lowest_mixture_of_other_formulas": [{"formula": "CoTi4(PO4)6", "space_group": "R-3", "share_of_atoms": 0.486, "formation_energy_eV_per_atom": -2.745, "structure_is_from": "the Materials Project"}, {"formula": "TiNb(PO4)3", "space_group": "R3c", "share_of_atoms": 0.472, "formation_energy_eV_per_atom": -2.79, "structure_is_from": "the Materials Project"}, {"formula": "Co", "share_of_atoms": 0.042}], "energy_above_that_mixture_meV_per_atom": 42}, "notes_on_the_results": {"notes": ["DFT reaches this structure both by itself and after a learned potential has taken the relaxation's first steps. No distortion of lower symmetry was looked for, except any that an order of spins or orbitals brings, so the crystal may be unstable against one.", "Through its 6 O, Co1 shares faces with 1 Ti and 1 Nb, and corners with 6 P. Through its 6 O, Co2 shares faces with 2 Ti, and corners with 6 P. Through its 6 O, each Ti shares a face with 1 Co, and corners with 6 P. Through its 6 O, Nb shares a face with 1 Co, and corners with 6 P. Through its 4 O, each P shares corners with 2 Co, 3 Ti and 1 Nb.", "The formation energy is relative to Co's fitted energy, Ti's fitted energy, bcc Nb, black P (measured enthalpies usually start from red P or else from white P, which lies higher) and O₂'s fitted energy.", "No other structure of this formula was found to lie lower.", "The lowest calculated mixture of competing phases rests on the fitted energy of Co, with which that metal's compounds are usually off by 0.1 eV for each of its atoms, and seldom by over 0.3. Alloys and other metal-rich compounds of Co are left out in r²SCAN+U, and one of them might lower the mixture.", "The magnetic order is undecided, since the lowest states are too close to rank with confidence.", "Occupations of the d shells' natural orbitals, out of 1 for each spin, with U = 2.3 eV on Co and 1.4 eV on Ti: Co1, majority 1.00 × 2, 0.99 × 2, 0.97 and minority 0.99 × 2, 0.59, 0.05 × 2; Co2, majority 1.00 × 4, 0.99 and minority 1.00 × 2, 0.18, 0.07 × 2; Ti1, majority 0.27 × 2, 0.19, 0.17 × 2 and minority 0.27 × 2, 0.17 × 2, 0.14; Ti2, majority 0.88, 0.21 × 2, 0.11 × 2 and minority 0.20 × 2, 0.10 × 2, 0.07. Other sites are left out.", "The electrons with a U may settle in several states, and this is the lowest that a search found in this cell."]}, "run_times": {"relaxation_and_ground_state": ["The learned potential PET-OMat, first guess at the structure, which DFT may not use (36 atoms): 12 s on 4 vCPUs (Intel Xeon).", "r²SCAN+U single point, 2 runs (36 atoms, 3×3×3 k-mesh, spin-polarised): 2.6 to 3.1 min each on 16 vCPUs (AMD EPYC).", "r²SCAN+U single point (36 atoms, 3×3×3 k-mesh, light settings): 2.9 min on 4 vCPUs (AMD EPYC).", "r²SCAN+U search for the lowest filling of the orbitals, 2 runs (36 atoms, 9 k-points, spin-polarised, light settings): 4.4 to 6.0 min each on 4 vCPUs (AMD EPYC).", "r²SCAN+U search for the lowest filling of the orbitals (72 atoms, 4 k-points, spin-polarised, light settings): 26 s on 16 vCPUs (AMD EPYC).", "r²SCAN+U single point, 23 runs (spin-polarised): from 10 s (36 atoms, 32 k-points, light settings) to 4.5 min (72 atoms, 64 k-points) on 16 vCPUs (AMD EPYC), summing to 18 min.", "r²SCAN+U relaxation, 4 runs (36 atoms, spin-polarised): from 31 s (50 k-points, 8 steps) to 3.9 min (98 k-points, 11 steps) on 16 vCPUs (AMD EPYC), summing to 7.1 min.", "r²SCAN+U single point with band energies, 2 runs (72 atoms, 64 k-points, spin-polarised): 2.4 min (bands at 51 k-points) and 2.8 min (bands at 41 k-points) on 16 vCPUs (AMD EPYC).", "Together these used 11 vCPU-hours."]}}